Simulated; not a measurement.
{"formula": "HgCd3S4", "space_group": "P-43m", "property": "point defect", "of": {"defect": "interstitial H"}, "method": {"name": "DD-RSH-CAM supercell at one k-point, with the atoms held where r²SCAN+rVV10 left them after a search in PBEsol, and corrected for its size", "program": "VASP 6.6.1, with our DFT code for the band gap and the permittivities, and pydefect 0.10.1 for the correction", "known_error": "Hydrogen's levels were 0.13 eV from measured ones on average in eight semiconductors."}, "notes": ["Charges from +1 to −1 were calculated, in a supercell of 48 atoms whose images lie 10.2 Å apart. There, at one mean-value k-point, away from Γ, VASP relaxed ten defect structures with PBEsol, and then, with r²SCAN+rVV10, the best at each charge that the defect held. A relaxation stops, often at its first step in the second functional, once it is predicted to gain under 4 meV more in the first or 8 meV in the second, and that gain is counted. One that runs out of steps may have up to 50 meV left. The size correction (after Kumagai and Oba) uses a static permittivity of 11.4.", "VASP then ran DD-RSH-CAM on three of the defect's structures and on the perfect cell, with the atoms held. Those are the states that were stable in r²SCAN or might become so, and the hybrid hasn't tested any other charge. The valence-band top is the perfect cell's highest level, moved by r²SCAN's step from its k-point to the true top, and the gap of 2.1 eV is DD-RSH-CAM's by our DFT code. These values leave out spin–orbit coupling, which hardly changes the ground state's gap. DD-RSH-CAM's share of exact exchange falls from 100% at short range to 16% at long range, which is the inverse of the crystal's electronic permittivity, and is half way between at 0.4 Å.", "Only its likeliest places were calculated, so a lower one may have been missed. Only the nearest neighbours are listed, so longer bonds may be left out.", "A shallow level's depth isn't the hybrid's own, since the model takes its mass and permittivity from the study in r²SCAN.", "The remaining notes are on the crystal's structure and ground state.", "Without spin–orbit coupling, a narrow gap in r²SCAN+rVV10 of a compound of Sb, Te, Hg or Tl can be too wide as well as too narrow."], "structure": {"cell": {"a": 5.861}, "sites": [["Hg", "1a", 0, 0, 0], ["Cd", "3c", 0, 0.5, 0.5], ["S", "4e", 0.2518, 0.2518, 0.2518]], "relaxed_in": "r²SCAN+rVV10", "starting_structure": "a calculated one from the Alexandria database"}, "values": {"host_band_gap_eV": 2.11, "stable_charges": [1, 0], "transition_levels": [{"charges": "+1/0", "above_valence_band_eV": 2.1, "below_conduction_band_eV": 0.01, "kind": "shallow donor"}]}, "ground_state": {"method": "r²SCAN+rVV10", "program": "our DFT code", "energy_above_hull_meV_per_atom": 15, "magnetic_order": "none"}, "notes_on_the_results": {"notes": ["As the Fermi level rises through the gap, the defect's charge goes from +1 to 0. (+1/0) is shallow: no deeper state of its electron was found, and a hydrogen-like model with a calculated band mass of 0.13 free-electron masses binds it by roughly 0.014 eV. No negative state was found to be stable in the gap (though the crossing (+1/−1) lies only 0.35 eV inside the conduction band).", "Counting from the valence-band top, the study from r²SCAN+rVV10's energies, in HSE06's gap of 1.7 eV, has (+1/0) shallow, about 0.014 eV from the conduction-band bottom by a hydrogen-like model.", "At a charge of +1, it has 1 S at 1.35 Å."]}, "run_times": {"this_property": ["Our DFT code, r²SCAN DFPT permittivity and Born charges with their ground state (8 atoms, 108 k-points, 500-point k-mesh for the density and further k-points of its own for the field's response): 65 s on 4 vCPUs (AMD EPYC).", "Our DFT code, RPA@r²SCAN dielectric matrix at one q-point with its ground state (8 atoms, 4 k-points, 840 empty bands, 150 eV screening cutoff): 14 s on 16 vCPUs (AMD EPYC).", "Our DFT code, DD-RSH-CAM single point (8 atoms, 5×5×5 k-mesh): 38 s on 16 vCPUs (AMD EPYC).", "Our DFT code, r²SCAN single point, 2 runs (8 atoms): 5 s (54 k-points) and 10 s (256 k-points) on 4 vCPUs (AMD EPYC).", "Our DFT code, r²SCAN single point with band energies, 3 runs (8 atoms): from 6 s (5×5×5 k-mesh, bands at 4 k-points) to 8 s (54 k-points, bands at 19 k-points) on 4 vCPUs (AMD EPYC), summing to 21 s.", "Our DFT code, HSE06 single point (8 atoms, 5×5×5 k-mesh): 24 s on 16 vCPUs (AMD EPYC).", "Our DFT code, r²SCAN DFPT Γ-point phonons, permittivity and Born charges with their ground state (8 atoms, 108 k-points, 500-point k-mesh for the density and further k-points of its own for the field's response): 48 s on 16 vCPUs (AMD EPYC).", "pydefect, finite-size charge corrections, 16 runs: 2 to 3 s each on 4 vCPUs, summing to 35 s.", "Its runs, timed or not, include those on the perfect crystal, and the semilocal search for the defect's structures."]}}